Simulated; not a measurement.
{"formula": "YTiO3F", "space_group": "C2/m", "property": "spin–orbit splittings at the band edges", "method": {"name": "r²SCAN with spin–orbit coupling", "program": "dft", "known_error": "In our tests on 11 semiconductors with no atom heavier than tellurium, r²SCAN's split-off energies were typically 5% under the measured ones (in Carrier and Wei, arXiv:cond-mat/0403409), while its gaps are usually too narrow, and its spin splittings have had only one test against measurement (Sakano et al., arXiv:1205.3005)."}, "notes": ["The bands, and so the gap, were made self-consistent with spin–orbit coupling, with no atom moved.", "The crystal has an inversion, which with time reversal keeps every level twofold, so no band's spins are split.", "Coordinates of k are in the reciprocal axes of the conventional cell.", "The remaining notes are on the crystal's structure and ground state.", "In a wide-gap oxide of Ti, V, Nb, Ta, Mo or W, the gap in r²SCAN is typically 0 to 15% below the measured edge of absorption, by our tests."], "structure": {"cell": {"a": 9.974, "b": 3.73, "c": 9.06, "beta": 105.25}, "sites": [["Y", "4i", 0.2376, 0, 0.1812], ["Ti", "4i", 0.384, 0, 0.5801], ["O", "4i", 0.1736, 0, 0.4306], ["O", "4i", 0.3625, 0, 0.779], ["O", "4i", 0.4256, 0, 0.3678], ["F", "4i", 0.1595, 0, 0.9232]], "relaxed_in": "r²SCAN", "starting_structure": "a calculated one, made by putting other elements into a structure from the Materials Project or the Crystallography Open Database and relaxing it with the learned potential PET-OMat"}, "values": {"r²SCAN_gap_without_the_coupling_eV": 3.97, "r²SCAN_gap_with_the_coupling_eV": 3.97, "valence_top_at": "near k = (0.21, 0.29, −0.5)", "conduction_bottom_at": "zone-boundary point k = (1, 0, 0)", "valence_spin_splitting_meV": 0, "valence_spin_splitting_coefficient_α_eV_Å": 0, "conduction_spin_splitting_meV": 0, "conduction_spin_splitting_coefficient_α_eV_Å": 0}, "ground_state": {"method": "r²SCAN", "program": "dft", "energy_above_hull_meV_per_atom": 38, "magnetic_order": "none"}, "notes_on_the_results": {"notes": ["Without the coupling, neither edge is a threefold level that lies clear of the other bands, so no split-off energy is given."]}, "run_times": {"this_property": ["r²SCAN+SOC single point with band energies (12 atoms, 72 k-points, with a search for the band edges over many further k-points): 15 s on 16 vCPUs (AMD EPYC)."]}}